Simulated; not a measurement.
{"molecule": "TiCpBr2", "what": "How dibromo(cyclopentadienyl)titanium ionises, takes up an electron and breaks into ions, in the gas", "formula": "C5H5Br2Ti", "ligands": {"Cp": "cyclopentadienyl"}, "about": "Each species is calculated as one molecule in vacuum, in its lowest form found. Molecules are chosen to fill series, and some have never been made.", "series": ["The ions of MCpBr2, in the gas", "The ions of TiBr2X, in the gas", "The ions of TiCpX2, in the gas", "The ions of TiCpBrₙ, in the gas", "Ions by the loss of Cp from MCpBr2, in the gas", "Ions by the loss of X from TiBr2X, in the gas", "Ions by the loss of Cp from TiCpX2, in the gas", "Ions by the loss of Cp from TiCpBrₙ, in the gas", "Ions by the loss of Br from MCpBr2, in the gas", "Ions by the loss of Br from TiBr2X, in the gas", "Ions by the loss of X from TiCpX2, in the gas", "Ions by the loss of Br from TiCpBrₙ, in the gas"], "method": {"program": "PySCF 2.15.1, with density fitting. Our own code converges most of its orbitals, by direct minimisation, moves the atoms, and does some of its sums in a faster order.", "structures": "Relaxed in ωB97X-D3(BJ) and def2-TZVP (def2-SVP on C and H past 12 atoms), with core potentials beyond Kr, and with diffuse s and p functions for an anion. Differences of its forces gave the harmonic vibrations. Hirshfeld's charges and spins rest on spherical, spin-restricted Hartree–Fock atoms in their ground configurations, with fractional fillings.", "search": "A neutral's shapes, conformers and spins were searched with the learned potential OrbMol-v2, and then with DFT. Each ion was relaxed in its likely spins, first in def2-SVP, from the neutral's structure, from forms that the potential proposed and, with up to 8 atoms, from stretched and bent ones. It's the lowest form that any start reached, even if its bonds changed. Other isomers weren't searched for, and may lie lower.", "energies": "Differences of single points on those structures, with all electrons and scalar relativity (X2C), in x2c-TZVPPall with diffuse s, p and d functions (on H, x2c-TZVPall with a diffuse s). Each electronic state is the lowest found in ωB97X-D3(BJ), and the other methods start from it. Open shells are unrestricted, and so is a singlet where that was found to lower it. The main method is ωB97M-V, whose VV10 term is added after convergence, and B2GP-PLYP is a double hybrid. Each species has the spin that is lowest in ωB97M-V, unless all three other functionals put another lower. PBE0, and r²SCAN more so, tend to spread a hole or an extra electron too widely, which makes such ions too stable. An anion counts only if it holds its electron, in ωB97M-V and at its own structure, since the energy of one that doesn't depends on the basis.", "CCSD(T)": "On BHandHLYP's determinant of the same state, in x2c-QZVPPall with diffuse s to f functions (on H, x2c-TZVPPall with diffuse s and p). The empty orbitals are cut to the natural ones with fillings over about 10⁻⁴, and MP2 adds the rest. The valence is correlated, with the outer core of groups 1 to 12 and the filled d shell of groups 13 and 14. It isn't extrapolated to a complete basis.", "shared_terms": "Every method's value includes the same spin–orbit shift, from two-component X2C with Boettger's screening, in a split-valence basis, with 30% exact and 70% non-collinear Slater exchange, whose spin part is scaled where a transition metal's spin would otherwise change. In tests that scaling itself lowered a state by up to 0.14 eV (2% of an ionisation energy), and which states had it isn't recorded. The shift can also miss much of a degenerate level's lowering, which matters most in small radicals of heavy metals. Adiabatic values and thresholds are for 0 K, with the same unscaled zero-point energies. Vertical ones have none. An affinity is positive where the anion lies below the neutral.", "neutrals_whose_search_was_refined_in_PBE0-D3(BJ)_in_dft": ["TiCpBr2", "TiBr2", "Cp"]}, "checks_against_measurements": ["On 24 measured vertical ionisation energies of transition metals' compounds (d⁰ and d¹⁰ halides and oxides, metallocenes and two carbonyls), ωB97M-V is off by a mean of 0.22 eV (2.3%), which passes the limit of 5% that was set beforehand, as do its trends. It had no case like this one, so this counts as unchecked.", "On 23 measured adiabatic ionisation energies of transition metals' compounds (small oxides, carbonyls, Cp compounds and three monofluorides), ωB97M-V is off by a mean of 0.22 eV (2.9%), which passes the limit of 5% that was set beforehand, as do its trends. It had no case like this one, so this counts as unchecked.", "On 36 measured adiabatic electron affinities of transition metals' compounds (mostly oxides and carbonyls, with only two halides), ωB97M-V is off by a mean of 0.20 eV (9.8%), which passes the limit of 12% that was set beforehand, as do its trends. It had no case like this one, so this counts as unchecked.", "On 14 measured vertical detachment energies (two thirds of them of metal halides' closed-shell anions), ωB97M-V is off by a mean of 0.13 eV (2.7%), but that is too few to judge. It gave no value for 1 more. Its mean signed error is -2.0%, and its largest is 0.22 eV. Its differences between related molecules are 17% off, and 5 of the 5 that are clearly not zero have the right sign. The other methods' mean errors are PBE0-D3(BJ) 11.1% on 14, r²SCAN-D4 15.0% on 14, B2GP-PLYP-D3(BJ) 5.4% on 14, CCSD(T) 1.2% on 14.", "On 16 measured thresholds of dissociative ionisation (of halomethanes, three hydrides and three carbonyls), ωB97M-V is off by a mean of 0.25 eV (2.1%), which passes the limit of 3% that was set beforehand, as do its trends. It had no case like this one, so this counts as unchecked.", "Vertical affinities and the other thresholds have no check of their own."], "check_of_the_search": "120 of these molecules, of up to 25 atoms, were drawn at random and calculated again from other starts, with twice the search. Of 63 main-group ones, 59 kept their ionisation energies and adiabatic affinity within 0.05 eV (about 0.5% of an ionisation energy), and in 1 a value changed by over 0.2 eV or only one search found the ion. Of 57 with a transition metal, 54 kept their ionisation energies and adiabatic affinity within 0.05 eV (about 0.5% of an ionisation energy), and in none a value changed by over 0.2 eV or only one search found the ion.", "check_in_a_second_code": "Psi4 1.11 repeated ωB97M-V's single points for 56 small molecules drawn at random, from its own first guess and with no search for the electronic state. Of 99 adiabatic ionisation energies and affinities, 88 agree within 0.02 eV (about 0.2% of an ionisation energy, or 1% of an affinity), and 9 differ by over 0.1 eV. In 8 of those Psi4's total energies are the higher, as they would be if it stopped in a higher state. The median difference is 0.3 meV. ", "doubts": ["Some of these results are doubtful; see the notes after them."], "ionisation": {"vertical_ionisation_energy": {"eV": {"ωB97M-V": 7.96, "PBE0-D3(BJ)": 7.74, "r²SCAN-D4": 7.49, "B2GP-PLYP-D3(BJ)": 7.39, "CCSD(T)": 7.58}, "agreement": "They agree on its sign, and span 0.57 eV (7% of ωB97M-V's).", "of_which_eV": {"spin–orbit": -0.01}}, "adiabatic_ionisation_energy": {"eV": {"ωB97M-V": 7.85, "PBE0-D3(BJ)": 7.65, "r²SCAN-D4": 7.44, "B2GP-PLYP-D3(BJ)": 7.33, "CCSD(T)": 7.51}, "agreement": "They agree on its sign, and span 0.52 eV (7% of ωB97M-V's).", "of_which_eV": {"zero-point": 0.01, "spin–orbit": -0.01}}, "the_ion's_relaxation_from_the_neutral's_structure_in_ωB97M-V_eV": -0.13, "the_orbital_that_is_emptied_in_ωB97M-V": {"percent_on": {"Ti 3d": 85, "Ti 4s": 6, "beyond the free atoms' filled and partly filled shells": 5}, "rms_radius_Å": 1.2, "without_that_electron_it_is_a": "singlet"}}, "attachment": {"vertical_electron_affinity": {"eV": {"ωB97M-V": 1.41, "PBE0-D3(BJ)": 1.33, "r²SCAN-D4": 1.24, "B2GP-PLYP-D3(BJ)": 1.17, "CCSD(T)": 1.24}, "agreement": "They agree on its sign, and span 0.24 eV (17% of ωB97M-V's).", "of_which_eV": {"spin–orbit": 0.0}}, "adiabatic_electron_affinity": {"eV": {"ωB97M-V": 1.78, "PBE0-D3(BJ)": 1.63, "r²SCAN-D4": 1.54, "B2GP-PLYP-D3(BJ)": 1.5, "CCSD(T)": 1.54}, "agreement": "They agree on its sign, and span 0.28 eV (16% of ωB97M-V's).", "of_which_eV": {"zero-point": 0.05, "spin–orbit": 0.0}}, "anion's_vertical_detachment_energy": {"eV": {"ωB97M-V": 2.01, "PBE0-D3(BJ)": 1.88, "r²SCAN-D4": 1.77, "B2GP-PLYP-D3(BJ)": 1.75, "CCSD(T)": 1.8}, "agreement": "They agree on its sign, and span 0.26 eV (13% of ωB97M-V's).", "of_which_eV": {"spin–orbit": -0.01}}, "the_ion's_relaxation_from_the_neutral's_structure_in_ωB97M-V_eV": -0.32, "the_extra_electron's_orbital_in_the_relaxed_anion_in_ωB97M-V": {"percent_on": {"Ti 3d": 82, "Br 4p": 8, "C 2p": 5, "beyond the free atoms' filled and partly filled shells": 5}, "rms_radius_Å": 1.4, "without_that_electron_it_is_a": "doublet"}}, "breaking": {"a_threshold_is": "The least energy that an electron has to bring, for two parts at rest in their lowest forms. An ion can appear later than that, since no barrier or rate of breaking is calculated, and attachment happens only at the molecule's resonances, which aren't calculated either. A negative threshold means that the step gives out energy. To break a bond into neutrals or an ion pair, an electron usually has to excite the molecule first, which can take several eV more than the energy given. Only the breaks that are listed were calculated, and another, such as one within a ligand or the loss of H2 or HX, may need less.", "breaks": [{"parts": [{"species": "TiBr2", "name": "titanium dibromide", "spins": {"TiBr2": "triplet", "TiBr2⁺": "doublet", "TiBr2⁻": "quartet"}, "in_ωB97M-V_eV": {"adiabatic ionisation energy": 8.11, "adiabatic electron affinity": 1.41}}, {"species": "Cp", "name": "cyclopentadienyl radical", "spins": {"Cp": "doublet", "Cp⁺": "triplet", "Cp⁻": "singlet"}, "in_ωB97M-V_eV": {"adiabatic ionisation energy": 8.32, "adiabatic electron affinity": 1.78}}], "thresholds": [{"bond dissociation energy at 0 K": "TiCpBr2 → TiBr2 + Cp", "eV": {"ωB97M-V": 3.91, "PBE0-D3(BJ)": 3.98, "r²SCAN-D4": 4.02, "B2GP-PLYP-D3(BJ)": 4.15, "CCSD(T)": 4.28}, "agreement": "They agree on its sign, and span 0.37 eV (9% of ωB97M-V's).", "of_which_eV": {"zero-point": -0.2, "spin–orbit": 0.0}}, {"dissociative ionisation": "e⁻ + TiCpBr2 → TiBr2⁺ + Cp + 2 e⁻", "eV": {"ωB97M-V": 12.01, "PBE0-D3(BJ)": 11.95, "r²SCAN-D4": 11.83, "B2GP-PLYP-D3(BJ)": 12.12, "CCSD(T)": 12.28}, "agreement": "They agree on its sign, and span 0.45 eV (4% of ωB97M-V's).", "of_which_eV": {"zero-point": -0.19, "spin–orbit": -0.01}, "dissociation_energy_of_TiCpBr2⁺_into_these_in_ωB97M-V_eV": 4.17}, {"dissociative ionisation": "e⁻ + TiCpBr2 → TiBr2 + Cp⁺ + 2 e⁻", "eV": {"ωB97M-V": 12.22, "PBE0-D3(BJ)": 12.23, "r²SCAN-D4": 12.22, "B2GP-PLYP-D3(BJ)": 12.33, "CCSD(T)": 12.67}, "agreement": "They agree on its sign, and span 0.45 eV (4% of ωB97M-V's).", "of_which_eV": {"zero-point": -0.12, "spin–orbit": 0.0}, "dissociation_energy_of_TiCpBr2⁺_into_these_in_ωB97M-V_eV": 4.38}, {"dissociative attachment": "e⁻ + TiCpBr2 → TiBr2⁻ + Cp", "eV": {"ωB97M-V": 2.5, "PBE0-D3(BJ)": 2.49, "r²SCAN-D4": 2.49, "B2GP-PLYP-D3(BJ)": 2.8, "CCSD(T)": 2.97}, "agreement": "They agree on its sign, and span 0.48 eV (19% of ωB97M-V's).", "of_which_eV": {"zero-point": -0.21, "spin–orbit": 0.0}, "dissociation_energy_of_TiCpBr2⁻_into_these_in_ωB97M-V_eV": 4.27}, {"dissociative attachment": "e⁻ + TiCpBr2 → TiBr2 + Cp⁻", "eV": {"ωB97M-V": 2.12, "PBE0-D3(BJ)": 2.25, "r²SCAN-D4": 2.33, "B2GP-PLYP-D3(BJ)": 2.31, "CCSD(T)": 2.47}, "agreement": "They agree on its sign, and span 0.35 eV (17% of ωB97M-V's).", "of_which_eV": {"zero-point": -0.2, "spin–orbit": 0.0}, "dissociation_energy_of_TiCpBr2⁻_into_these_in_ωB97M-V_eV": 3.9}, {"ion pair": "e⁻ + TiCpBr2 → TiBr2⁺ + Cp⁻ + e⁻", "eV": {"ωB97M-V": 10.23, "PBE0-D3(BJ)": 10.22, "r²SCAN-D4": 10.14, "B2GP-PLYP-D3(BJ)": 10.28, "CCSD(T)": 10.47}, "agreement": "They agree on its sign, and span 0.33 eV (3% of ωB97M-V's).", "of_which_eV": {"zero-point": -0.19, "spin–orbit": -0.01}}]}, {"parts": [{"species": "TiCpBr", "name": "bromo(cyclopentadienyl)titanium", "spins": {"TiCpBr": "triplet", "TiCpBr⁺": "doublet", "TiCpBr⁻": "quartet"}, "in_ωB97M-V_eV": {"adiabatic ionisation energy": 6.86, "adiabatic electron affinity": 0.54}}, {"species": "Br", "name": "bromine atom", "spins": {"Br": "doublet", "Br⁺": "triplet", "Br⁻": "singlet"}, "in_ωB97M-V_eV": {"adiabatic ionisation energy": 11.71, "adiabatic electron affinity": 3.23}}], "thresholds": [{"bond dissociation energy at 0 K": "TiCpBr2 → TiCpBr + Br", "eV": {"ωB97M-V": 3.58, "PBE0-D3(BJ)": 3.74, "r²SCAN-D4": 3.93, "B2GP-PLYP-D3(BJ)": 3.85, "CCSD(T)": 3.86}, "agreement": "They agree on its sign, and span 0.35 eV (10% of ωB97M-V's).", "of_which_eV": {"zero-point": -0.07, "spin–orbit": -0.15}}, {"dissociative ionisation": "e⁻ + TiCpBr2 → TiCpBr⁺ + Br + 2 e⁻", "eV": {"ωB97M-V": 10.44, "PBE0-D3(BJ)": 10.52, "r²SCAN-D4": 10.68, "B2GP-PLYP-D3(BJ)": 10.6, "CCSD(T)": 10.67}, "agreement": "They agree on its sign, and span 0.24 eV (2% of ωB97M-V's).", "of_which_eV": {"zero-point": -0.05, "spin–orbit": -0.15}, "dissociation_energy_of_TiCpBr2⁺_into_these_in_ωB97M-V_eV": 2.59}, {"dissociative ionisation": "e⁻ + TiCpBr2 → TiCpBr + Br⁺ + 2 e⁻", "eV": {"ωB97M-V": 15.29, "PBE0-D3(BJ)": 15.49, "r²SCAN-D4": 15.74, "B2GP-PLYP-D3(BJ)": 15.52, "CCSD(T)": 15.54}, "agreement": "They agree on its sign, and span 0.45 eV (3% of ωB97M-V's).", "of_which_eV": {"zero-point": -0.07, "spin–orbit": -0.2}, "dissociation_energy_of_TiCpBr2⁺_into_these_in_ωB97M-V_eV": 7.44}, {"dissociative attachment": "e⁻ + TiCpBr2 → TiCpBr⁻ + Br", "eV": {"ωB97M-V": 3.04, "PBE0-D3(BJ)": 3.05, "r²SCAN-D4": 3.14, "B2GP-PLYP-D3(BJ)": 3.27, "CCSD(T)": 3.25}, "agreement": "They agree on its sign, and span 0.23 eV (8% of ωB97M-V's).", "of_which_eV": {"zero-point": -0.11, "spin–orbit": -0.15}, "dissociation_energy_of_TiCpBr2⁻_into_these_in_ωB97M-V_eV": 4.81}, {"dissociative attachment": "e⁻ + TiCpBr2 → TiCpBr + Br⁻", "eV": {"ωB97M-V": 0.34, "PBE0-D3(BJ)": 0.48, "r²SCAN-D4": 0.6, "B2GP-PLYP-D3(BJ)": 0.62, "CCSD(T)": 0.6}, "agreement": "They agree on its sign, and span 0.28 eV (82% of ωB97M-V's).", "of_which_eV": {"zero-point": -0.07, "spin–orbit": 0.01}, "dissociation_energy_of_TiCpBr2⁻_into_these_in_ωB97M-V_eV": 2.12}, {"ion pair": "e⁻ + TiCpBr2 → TiCpBr⁺ + Br⁻ + e⁻", "eV": {"ωB97M-V": 7.21, "PBE0-D3(BJ)": 7.26, "r²SCAN-D4": 7.35, "B2GP-PLYP-D3(BJ)": 7.36, "CCSD(T)": 7.41}, "agreement": "They agree on its sign, and span 0.20 eV (3% of ωB97M-V's).", "of_which_eV": {"zero-point": -0.05, "spin–orbit": 0.0}}]}], "notes": ["In ωB97M-V the lowest dissociative ionisation here is e⁻ + TiCpBr2 → TiCpBr⁺ + Br + 2 e⁻, at 10.44 eV. It's the lowest in the other methods too.", "In ωB97M-V the lowest dissociative attachment here is e⁻ + TiCpBr2 → TiCpBr + Br⁻, at 0.34 eV. It's the lowest in the other methods too."]}, "structures": [{"species": "TiCpBr2", "spin": "doublet", "⟨S²⟩_in_ωB97M-V": 0.75, "in_ωB97X-D3(BJ)": {"parts": [{"part": "Ti", "count": 1, "Hirshfeld_charge_e": 0.32, "Hirshfeld_spin": 0.95}, {"part": "Cp", "count": 1, "distances_Å": {"Ti–C": [2.306, 2.314, 2.315, 2.337, 2.337]}, "Hirshfeld_charge_e": 0.1, "Hirshfeld_spin": 0.05}, {"part": "Br", "count": 2, "distances_Å": {"Ti–Br": 2.378}, "Hirshfeld_charge_e": -0.2, "Hirshfeld_spin": 0.0}], "angles_degrees": {"Br–Ti–Br": [115], "Br–Ti–Cp": [121, 124]}, "zero_point_energy_eV": 2.38, "atoms_Å": "Ti 0.000 0.000 0.000; C 0.391 2.061 0.978; C 0.318 2.277 -0.422; C 1.385 1.573 -1.033; C 2.123 0.919 -0.014; C 1.514 1.229 1.231; H -0.301 2.450 1.726; H -0.457 2.837 -0.945; H 1.569 1.502 -2.105; H 2.994 0.279 -0.160; H 1.825 0.855 2.206; Br -0.157 -1.669 1.686; Br -1.341 -0.400 -1.926"}}, {"species": "TiCpBr2⁺", "spin": "singlet", "spins_relaxed": ["singlet", "triplet"], "starts_relaxed": {"by the learned potential": 26, "by DFT": 3}, "in_ωB97X-D3(BJ)": {"parts": [{"part": "Ti", "count": 1, "Hirshfeld_charge_e": 0.53}, {"part": "Cp", "count": 1, "distances_Å": {"Ti–C": [2.275, 2.276, 2.292, 2.297, 2.306]}, "Hirshfeld_charge_e": 0.46}, {"part": "Br", "count": 2, "distances_Å": {"Ti–Br": 2.286}, "Hirshfeld_charge_e": 0.01}], "angles_degrees": {"Br–Ti–Br": [115], "Br–Ti–Cp": [122, 123]}, "zero_point_energy_eV": 2.394, "atoms_Å": "Ti 0.000 0.000 0.000; C -0.479 1.886 -1.179; C 0.677 2.161 -0.385; C 1.709 1.295 -0.811; C 1.195 0.489 -1.874; C -0.144 0.882 -2.126; H -1.455 2.366 -1.076; H 0.738 2.880 0.434; H 2.708 1.228 -0.378; H 1.738 -0.300 -2.400; H -0.813 0.449 -2.869; Br 0.735 -0.024 2.165; Br -1.420 -1.698 -0.569"}}, {"species": "TiCpBr2⁻", "spin": "triplet", "⟨S²⟩_in_ωB97M-V": 2.0, "spins_relaxed": ["singlet", "triplet"], "electronic_energies_of_other_low_spins_over_this_one_eV": {"singlet": {"ωB97M-V": 0.32, "PBE0-D3(BJ)": 0.31, "r²SCAN-D4": 0.29, "B2GP-PLYP-D3(BJ)": 0.32, "note": "This is a mixture of spins (⟨S²⟩ is 0.99 in ωB97M-V), so the pure singlet's gap may differ much. It's probably about twice as large."}}, "starts_relaxed": {"by the learned potential": 44, "by DFT": 4}, "in_ωB97X-D3(BJ)": {"parts": [{"part": "Ti", "count": 1, "Hirshfeld_charge_e": 0.14, "Hirshfeld_spin": 1.73}, {"part": "Cp", "count": 1, "distances_Å": {"Ti–C": [2.338, 2.351, 2.369, 2.39, 2.397]}, "Hirshfeld_charge_e": -0.32, "Hirshfeld_spin": 0.18}, {"part": "Br", "count": 2, "distances_Å": {"Ti–Br": 2.535}, "Hirshfeld_charge_e": -0.41, "Hirshfeld_spin": 0.05}], "angles_degrees": {"Br–Ti–Br": [110], "Br–Ti–Cp": [125]}, "zero_point_energy_eV": 2.329, "atoms_Å": "Ti 0.000 0.000 0.000; C 0.575 2.233 -0.457; C 1.665 1.405 -0.849; C 1.230 0.595 -1.935; C -0.123 0.927 -2.207; C -0.530 1.936 -1.299; H 0.581 2.943 0.370; H 2.649 1.380 -0.380; H 1.821 -0.159 -2.457; H -0.763 0.433 -2.939; H -1.523 2.383 -1.241; Br 0.652 -0.043 2.450; Br -1.465 -2.002 -0.542"}}], "notes_on_the_results": {"doubts": ["ωB97M-V is 0.47 eV from CCSD(T) for e⁻ + TiCpBr2 → TiBr2⁻ + Cp (and over 0.35 eV for the vertical ionisation energy and 2 more thresholds), so the main value is unsure.", "CCSD(T) is unsure, since its triples move it by 0.63 eV for the vertical ionisation energy (and over 0.6 eV for 1 threshold).", "The methods disagree on the spin of TiBr2⁻: the doublet is lower in ωB97M-V, by up to 0.08 eV. The relaxed TiBr2⁻ is taken as the quartet in every method.", "The methods disagree on the spin of TiBr2⁻: in CCSD(T) the doublet, at the neutral's structure, is 0.09 eV below the relaxed quartet that is given, in electronic energy.", "The doublet of TiCpBr⁻ lies too close to its quartet to be sure of its spin."]}, "run_times": ["ωB97X-D3(BJ) relaxations of a neutral species, with its vibrations, and its single points in four functionals and with spin–orbit coupling, and its ions at that structure, its Hartree–Fock orbitals and its dipole in small fields, in PySCF, 2 runs (12 to 13 atoms): 1,920 to 3,177 s each on 8 vCPUs (AMD EPYC).", "CCSD(T) in a quadruple-zeta basis, in PySCF, 6 runs (13 atoms): 813 to 15,866 s each on 32 vCPUs (AMD EPYC, Intel Xeon).", "search over the ions' shapes, conformers and spins, with the learned potential OrbMol-v2, 4 runs (3 to 13 atoms): 17 to 76 s each on 4 vCPUs (AMD EPYC, Intel Xeon).", "ωB97X-D3(BJ) relaxations of a cation, with its vibrations, and its single points in four functionals and with spin–orbit coupling, in PySCF, 2 runs (12 to 13 atoms): 699 to 2,242 s each on 8 vCPUs (AMD EPYC, Intel Xeon).", "ωB97X-D3(BJ) relaxations of an anion, with its vibrations, and its single points in four functionals and with spin–orbit coupling, in PySCF, 2 runs (12 to 13 atoms): 2,431 to 2,709 s each on 8 vCPUs (AMD EPYC).", "ωB97X-D3(BJ) relaxations of a neutral species, with its vibrations, and its single points in four functionals and with spin–orbit coupling, and its ions at that structure, its Hartree–Fock orbitals and its dipole in small fields, in PySCF, 3 runs (1 to 10 atoms): 18 to 845 s each on 4 vCPUs (AMD EPYC).", "CCSD(T) in a quadruple-zeta basis, in PySCF, 6 runs (3 to 10 atoms): 145 to 881 s each on 8 vCPUs (AMD EPYC, Intel Xeon).", "ωB97X-D3(BJ) relaxations of a cation, with its vibrations, and its single points in four functionals and with spin–orbit coupling, in PySCF, 3 runs (1 to 10 atoms): 17 to 537 s each on 4 vCPUs (AMD EPYC, Intel Xeon).", "ωB97X-D3(BJ) relaxations of an anion, with its vibrations, and its single points in four functionals and with spin–orbit coupling, in PySCF, 3 runs (1 to 10 atoms): 22 to 821 s each on 4 vCPUs (AMD EPYC, Intel Xeon).", "search over shapes, conformers and spins, with the learned potential OrbMol-v2 (12 atoms): 51 s on 4 vCPUs (AMD EPYC).", "CCSD(T) in a quadruple-zeta basis, in PySCF, 6 runs (12 atoms): 3,050 to 6,927 s each on 16 vCPUs (AMD EPYC, Intel Xeon).", "CCSD(T) in a quadruple-zeta basis, in PySCF, 3 runs (1 atoms): 13 to 16 s each on 4 vCPUs (AMD EPYC)."]}